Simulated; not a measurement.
{"material": "amorphous SiO₂/largely crystalline HfO₂ with an oxide layer of 75% Ti and 25% Hg", "family": "dipole layers between amorphous silica and largely crystalline hafnia", "design": {"dopant": "Ti", "codopant": "Hg", "share": 25}, "added_cations_1e14_per_cm2": {"Hg": 1.81, "Ti": 5.44}, "method": "Learned potentials made this structure. NEP89 quenched the two films, and PET-MAD relaxed them, and then, with every mass set to 25 u, melted the middle of the stack at 5000 K, held it at 3200 K for 4.5 ps, cooled it to 1400 K in 9 ps and then to 100 K, and relaxed it. r²SCAN at 500 eV (PAW, Γ point, dipole correction) then relaxed it for up to 12 steps, towards 0.12 eV/Å. Atoms tagged 0 stayed where the potentials put them, and those tagged 2 moved as one body. The undoped stacks' and crystalline oxides' values were calculated beforehand in the DFT code, with the same PAW files. A threshold shift is the vacuum step of a blank, which is the same stack with a layer of HfO₂, less this stack's.", "check_against_measurements": "This method missed its check: for six elements, differences between mean shifts were 0.32 V off, where 0.25 was allowed and predicting no change gives 0.44. That supports a large change's direction, and not its size. The other quantities are unchecked. No measured shift was compared for Hg. Measured with Ti alone, in other stacks: about +0.25 V for 1 nm of its oxide (Maeng et al., Applied Physics Letters 96, 082905, 2010).", "limits": "There is no silicon channel, gate metal or fixed charge, and the layer was put at the interface by hand. The potentials have no explicit long-range electrostatics. PET-MAD's energies favour large dipoles more than r²SCAN's do, so it probably exaggerates differences between layers. The slab's free faces can set its gap. The melt's height is fixed by an assumed volume for each oxide, which the added thickness mostly repeats.", "note": "This is one small glass. Its step scatters from glass to glass by 0.6 to 1.2 V, depending on the layer, so only the mean of many is a prediction. A state's shares are as the DFT code divides it among the atoms, and another division would give other shares.", "zero_of_the_shifts": "The blank only adds HfO₂ to HfO₂, which should shift nothing, yet its vacuum step lies 0.26 ± 0.05 V from that of the stack with no layer, for an unknown cause. So the zero of these shifts is unsure by about that much, and those from the blank were mostly more negative than the measured ones.", "threshold_shift_of_all_cells_V": {"mean": -0.39, "standard_error": 0.068, "cells": 112, "mean_from_the_stack_with_no_layer": -0.12}, "r2SCAN": {"vacuum_step_hafnia_less_silica_eV": -1.573, "slab_gap_eV": 3.347, "highest_filled_state_shares": {"Si": 0.02, "O": 0.91, "Hf": 0.01, "Ti": 0.01, "Hg": 0.05}, "lowest_empty_state_shares": {"Si": 0.01, "O": 0.35, "Hf": 0.03, "Ti": 0.34, "Hg": 0.26}, "threshold_shift_V": -0.449, "largest_force_left_eV_per_angstrom": 0.106, "dopants": {"Hg": {"effective_coordination_number": 2.04, "oxygen_bond_angstrom": 2.018, "share_of_its_oxygens_on_Si": 0.5, "share_of_its_oxygens_on_Hf": 0.5}, "Ti": {"effective_coordination_number": 4.51, "oxygen_bond_angstrom": 1.873, "share_of_its_oxygens_on_Si": 0.37, "share_of_its_oxygens_on_Hf": 0.67}}, "Si_O_Si_bridges": 41, "oxygens_on_one_Si": 14, "O_O_bonds": 0}, "structure_from_the_learned_potentials": {"cell_angstrom": [10.5, 10.5, 29.0], "elements": "Si O Si O Si O Si Si O O O Si O Si O O O Si O O O O Si O Si O O O O Si O O O O O O Si Si Si Si Si O O O O O Si O O O O O O O O O Si O O O Si Si O O O Si O Si O O Si Si O O Hf Hf O O Hf O Hf O O O O Hf Hf O Hf O Hf O O Hf O O O O O Hf O Hf O O O O Hf O O O O Hf O O Hf O O Hf Hf O O Hf O Hf Hf O Hf O O O Hf O O O Hf O O O O O O Hf Hf O O Ti Ti Hg O O Ti O O O O O O Ti O O Ti O Ti O O Hg", "tags": "0101000011111101111111011001100100101110100001111000001000010100110100101212211221211221122211122111212111112212111122111222121212212212221212221111111111111111111111", "positions_angstrom": [[3.743, 9.258, 7.273], [4.89, 3.789, 11.09], [0.996, 9.025, 6.431], [3.704, 1.549, 10.82], [5.669, 6.847, 7.439], [3.729, 0.395, 7.486], [1.188, 6.043, 6.112], [9.689, 3.949, 5.88], [3.067, 7.612, 12.597], [0.628, 7.013, 13.064], [8.985, 4.258, 12.394], [8.738, 1.297, 9.32], [1.393, 7.75, 10.472], [1.495, 4.215, 10.776], [6.398, 7.084, 8.864], [4.182, 9.513, 14.093], [6.497, 2.23, 12.355], [7.796, 5.367, 12.421], [0.214, 4.718, 9.95], [8.924, 0.039, 10.28], [8.98, 9.334, 17.971], [0.776, 3.085, 11.711], [3.985, 4.706, 6.233], [9.331, 1.703, 12.74], [2.914, 0.201, 11.188], [5.349, 4.508, 5.307], [6.988, 3.467, 7.141], [8.976, 2.603, 10.268], [4.122, 9.63, 11.429], [10.188, 5.199, 8.546], [9.614, 4.097, 7.508], [1.893, 0.25, 12.427], [8.946, 6.193, 8.83], [3.477, 3.138, 6.472], [2.088, 5.439, 11.617], [4.702, 2.614, 8.553], [5.521, 3.506, 12.572], [9.763, 9.601, 16.554], [4.04, 2.898, 10.02], [4.295, 1.884, 7.169], [9.637, 2.928, 11.728], [2.595, 9.152, 6.124], [4.532, 5.652, 7.484], [8.241, 4.316, 5.175], [0.747, 9.041, 8.042], [2.617, 3.649, 9.775], [1.778, 7.005, 11.901], [8.045, 8.173, 10.444], [2.256, 0.119, 16.103], [8.18, 1.117, 6.137], [0.695, 7.567, 5.765], [9.844, 1.242, 8.146], [0.072, 10.287, 5.943], [0.232, 5.026, 5.294], [1.895, 10.316, 9.99], [2.716, 5.594, 5.708], [6.854, 4.629, 5.99], [5.634, 1.477, 6.356], [7.288, 1.22, 8.548], [3.951, 4.692, 16.352], [9.772, 1.103, 6.495], [8.426, 9.439, 11.329], [5.046, 8.304, 6.936], [3.22, 8.6, 8.666], [7.436, 5.72, 10.899], [7.724, 6.782, 9.725], [6.85, 6.189, 6.499], [1.753, 8.863, 9.318], [0.929, 5.877, 7.723], [10.278, 2.436, 5.696], [4.31, 8.643, 12.704], [7.044, 1.832, 7.052], [6.738, 1.276, 20.086], [3.052, 3.012, 21.812], [5.373, 1.142, 18.425], [1.803, 6.504, 23.399], [5.906, 4.758, 23.822], [9.512, 6.473, 18.314], [2.809, 9.925, 19.716], [0.656, 4.754, 23.825], [1.803, 3.006, 23.398], [4.022, 9.832, 18.082], [8.301, 3.005, 21.813], [6.633, 4.256, 16.452], [9.947, 0.726, 16.404], [9.715, 8.254, 22.294], [7.053, 3.006, 23.399], [4.247, 4.911, 20.149], [3.071, 3.247, 19.726], [0.659, 8.254, 23.819], [4.465, 8.258, 22.294], [5.58, 10.008, 22.009], [4.006, 6.505, 18.067], [5.475, 4.955, 17.986], [9.411, 3.346, 17.775], [0.658, 1.256, 23.822], [8.3, 6.509, 21.812], [9.347, 1.198, 20.115], [1.49, 6.584, 18.203], [3.627, 9.23, 15.97], [3.099, 4.76, 23.771], [8.0, 6.381, 19.669], [0.329, 6.502, 22.009], [1.716, 4.829, 19.955], [1.686, 3.051, 18.254], [4.252, 8.226, 20.101], [8.023, 10.025, 19.72], [9.472, 8.309, 20.182], [0.331, 3.006, 22.008], [3.05, 10.005, 21.811], [4.813, 1.569, 16.392], [9.716, 4.754, 22.296], [1.424, 0.448, 18.831], [6.978, 4.553, 19.413], [1.208, 1.398, 17.126], [6.48, 9.92, 18.347], [8.35, 1.26, 23.77], [1.802, 10.004, 23.396], [7.974, 2.864, 16.391], [0.607, 8.802, 17.049], [1.053, 5.028, 16.43], [9.716, 1.257, 22.295], [5.908, 1.256, 23.824], [7.052, 6.507, 23.398], [8.177, 2.817, 19.667], [3.1, 8.256, 23.769], [2.857, 6.563, 19.753], [3.1, 1.258, 23.764], [7.569, 1.577, 14.933], [8.347, 4.757, 23.767], [4.465, 4.758, 22.295], [9.449, 4.635, 20.137], [8.351, 8.257, 23.771], [8.3, 10.008, 21.813], [0.33, 4.749, 18.396], [5.579, 3.007, 22.01], [3.05, 6.507, 21.812], [5.908, 8.259, 23.821], [5.678, 7.769, 12.738], [0.327, 10.005, 22.009], [6.935, 8.204, 19.994], [4.468, 1.256, 22.293], [7.054, 10.007, 23.4], [5.579, 6.508, 22.007], [7.236, 1.97, 17.887], [0.091, 8.023, 18.644], [5.612, 8.281, 18.561], [6.13, 7.656, 14.741], [9.647, 9.009, 12.314], [9.266, 8.855, 15.19], [9.648, 7.848, 13.64], [2.242, 2.637, 15.574], [8.298, 6.62, 13.355], [1.602, 8.298, 19.867], [4.637, 3.108, 18.454], [2.734, 7.5, 15.659], [6.45, 4.746, 13.08], [4.077, 2.997, 15.588], [4.486, 3.189, 13.786], [7.353, 10.045, 12.386], [7.653, 1.169, 13.198], [5.456, 8.376, 16.549], [2.528, 6.013, 16.619], [3.927, 1.24, 20.06], [6.588, 6.687, 18.162], [2.043, 1.509, 13.899]]}, "structure_after_r2SCAN": {"cell_angstrom": [10.5, 10.5, 29.0], "elements": "Si O Si O Si O Si Si O O O Si O Si O O O Si O O O O Si O Si O O O O Si O O O O O O Si Si Si Si Si O O O O O Si O O O O O O O O O Si O O O Si Si O O O Si O Si O O Si Si O O Hf Hf O O Hf O Hf O O O O Hf Hf O Hf O Hf O O Hf O O O O O Hf O Hf O O O O Hf O O O O Hf O O Hf O O Hf Hf O O Hf O Hf Hf O Hf O O O Hf O O O Hf O O O O O O Hf Hf O O Ti Ti Hg O O Ti O O O O O O Ti O O Ti O Ti O O Hg", "tags": "0101000011111101111111011001100100101110100001111000001000010100110100101212211221211221122211122111212111112212111122111222121212212212221212221111111111111111111111", "positions_angstrom": [[3.743, 9.258, 7.273], [4.889, 3.755, 11.085], [0.996, 9.025, 6.431], [3.732, 1.506, 10.832], [5.669, 6.847, 7.439], [3.729, 0.395, 7.486], [1.188, 6.043, 6.112], [9.689, 3.949, 5.88], [3.142, 7.528, 12.516], [0.685, 6.969, 13.027], [9.002, 4.205, 12.384], [8.735, 1.269, 9.316], [1.405, 7.715, 10.45], [1.491, 4.163, 10.757], [6.398, 7.084, 8.864], [4.23, 9.375, 14.072], [6.562, 2.198, 12.297], [7.805, 5.301, 12.384], [0.219, 4.698, 9.941], [8.917, -0.013, 10.248], [9.078, 9.129, 17.963], [0.782, 3.033, 11.695], [3.985, 4.706, 6.233], [9.35, 1.644, 12.748], [2.961, 0.14, 11.173], [5.349, 4.508, 5.307], [6.988, 3.467, 7.141], [8.979, 2.558, 10.278], [4.179, 9.58, 11.398], [10.188, 5.199, 8.546], [9.614, 4.097, 7.508], [1.943, 0.127, 12.416], [8.946, 6.193, 8.83], [3.477, 3.138, 6.472], [2.11, 5.382, 11.581], [4.702, 2.614, 8.553], [5.55, 3.439, 12.544], [9.837, 9.398, 16.535], [4.039, 2.858, 10.023], [4.295, 1.884, 7.169], [9.65, 2.867, 11.731], [2.595, 9.152, 6.124], [4.532, 5.652, 7.484], [8.241, 4.316, 5.175], [0.747, 9.041, 8.042], [2.606, 3.578, 9.762], [1.825, 6.952, 11.855], [8.066, 8.112, 10.468], [2.329, -0.069, 16.088], [8.18, 1.117, 6.137], [0.695, 7.567, 5.765], [9.844, 1.242, 8.146], [0.072, 10.287, 5.943], [0.232, 5.026, 5.294], [1.915, 10.297, 9.985], [2.716, 5.594, 5.708], [6.854, 4.629, 5.99], [5.634, 1.477, 6.356], [7.288, 1.22, 8.548], [4.04, 4.465, 16.331], [9.772, 1.103, 6.495], [8.445, 9.394, 11.317], [5.046, 8.304, 6.936], [3.22, 8.6, 8.666], [7.438, 5.644, 10.862], [7.717, 6.747, 9.724], [6.85, 6.189, 6.499], [1.753, 8.849, 9.315], [0.929, 5.877, 7.723], [10.278, 2.436, 5.696], [4.379, 8.563, 12.651], [7.044, 1.832, 7.052], [6.82, 1.054, 20.037], [3.117, 2.778, 21.781], [5.452, 0.932, 18.378], [1.868, 6.27, 23.368], [5.971, 4.525, 23.792], [9.584, 6.25, 18.272], [2.895, 9.708, 19.681], [0.722, 4.521, 23.794], [1.869, 2.773, 23.368], [4.098, 9.612, 18.038], [8.366, 2.772, 21.782], [6.744, 4.081, 16.443], [10.017, 0.519, 16.378], [9.78, 8.021, 22.264], [7.118, 2.773, 23.368], [4.317, 4.689, 20.123], [3.152, 3.022, 19.7], [0.724, 8.021, 23.788], [4.531, 8.025, 22.263], [5.645, 9.774, 21.978], [4.07, 6.26, 18.033], [5.561, 4.737, 17.967], [9.508, 3.122, 17.746], [0.723, 1.023, 23.791], [8.365, 6.276, 21.781], [9.423, 0.972, 20.079], [1.559, 6.361, 18.182], [3.679, 9.022, 15.94], [3.164, 4.526, 23.74], [8.083, 6.176, 19.637], [0.394, 6.269, 21.978], [1.793, 4.61, 19.937], [1.774, 2.843, 18.234], [4.325, 8.003, 20.063], [8.091, 9.814, 19.693], [9.532, 8.05, 20.148], [0.396, 2.773, 21.977], [3.115, 9.772, 21.78], [4.873, 1.378, 16.361], [9.781, 4.521, 22.265], [1.531, 0.245, 18.786], [7.059, 4.338, 19.394], [1.27, 1.21, 17.097], [6.566, 9.71, 18.296], [8.415, 1.026, 23.739], [1.867, 9.771, 23.365], [8.057, 2.678, 16.364], [0.673, 8.565, 16.994], [1.134, 4.819, 16.404], [9.781, 1.024, 22.264], [5.973, 1.023, 23.793], [7.117, 6.274, 23.367], [8.258, 2.599, 19.628], [3.165, 8.023, 23.738], [2.932, 6.341, 19.722], [3.165, 1.025, 23.733], [7.559, 1.415, 14.92], [8.412, 4.524, 23.736], [4.531, 4.524, 22.264], [9.528, 4.412, 20.106], [8.416, 8.024, 23.74], [8.365, 9.775, 21.782], [0.415, 4.53, 18.38], [5.644, 2.774, 21.979], [3.116, 6.274, 21.781], [5.974, 8.026, 23.79], [5.754, 7.705, 12.667], [0.392, 9.772, 21.978], [7.001, 7.997, 19.96], [4.533, 1.023, 22.262], [7.119, 9.773, 23.369], [5.644, 6.275, 21.976], [7.302, 1.786, 17.848], [0.168, 7.799, 18.609], [5.695, 8.076, 18.516], [6.182, 7.516, 14.673], [9.678, 8.984, 12.299], [9.3, 8.681, 15.176], [9.69, 7.772, 13.584], [2.294, 2.461, 15.576], [8.331, 6.558, 13.295], [1.676, 8.093, 19.818], [4.725, 2.89, 18.442], [2.798, 7.286, 15.624], [6.46, 4.692, 13.06], [4.126, 2.794, 15.548], [4.531, 3.055, 13.749], [7.358, 9.985, 12.363], [7.665, 1.099, 13.176], [5.507, 8.152, 16.505], [2.612, 5.792, 16.588], [4.017, 1.007, 20.03], [6.664, 6.474, 18.141], [2.099, 1.335, 13.911]]}, "run_times": ["melt and quench of 2 cells with the learned potential PET-MAD, 64 runs (166 atoms): 3,304 to 5,383 s each on 4 vCPUs (AMD EPYC, Intel Xeon).", "r²SCAN relaxation, 123 runs (166 atoms): 114 to 1,283 s each on 16 vCPUs (AMD EPYC, Intel Xeon).", "HSE06 single point, 4 runs (166 atoms): 434 to 530 s each on 16 vCPUs (AMD EPYC)."]}